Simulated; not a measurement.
{"formula": "Nb2InB", "space_group": "R-3m", "property": "electric field gradients and quadrupole couplings", "method": {"name": "r²SCAN", "program": "dft", "known_error": "In our tests on 74 crystals, 83 quadrupole couplings of various elements lay typically 10% from the measured ones, and within 25% four times in five, though small ones can be far off."}, "notes": ["The gradients are for atoms at rest. Vzz is the tensor's principal value of largest size. A coupling is the size of eQVzz/h, for the isotope's tabulated quadrupole moment Q (Stone, IAEA, INDC(NDS)-0833, 2021).", "Spin–orbit coupling is left out, which can move the gradients at and beside In. In our tests it moved some heavy elements' by next to nothing, and Bi's in Bi₂Se₃ by over half."], "caution": "Some of these results are doubtful; see the notes after them.", "values": {"sites": {"Nb": {"Vzz_1e21_V_per_m2": 4.38, "asymmetry": 0.0, "isotope": "93Nb", "quadrupole_coupling_size_MHz": 33.9, "highest_NQR_line_MHz": 5.65}, "In": {"Vzz_1e21_V_per_m2": -24.1, "asymmetry": 0.0, "Vzz_axis": "along c", "isotope": "115In", "quadrupole_coupling_size_MHz": 450, "highest_NQR_line_MHz": 75.0}, "B": {"Vzz_1e21_V_per_m2": 0.04}}}, "structure": {"cell": {"a": 3.225, "c": 22.031}, "sites": [["Nb", "6c", 0, 0, 0.2231], ["In", "3a", 0, 0, 0], ["B", "3b", 0, 0, 0.5]], "relaxed_in": "r²SCAN", "starting_structure": "a calculated one from the Alexandria database"}, "ground_state": {"method": "r²SCAN", "program": "dft", "energy_above_hull_meV_per_atom": 73, "magnetic_order": "none"}, "notes_on_the_results": {"notes": ["By Löwdin's projections, In's p orbital along the axis of Vzz holds 0.97 electrons, and the two across it 0.63 each on average. These counts move charge from anions to cations, so they compare only between sites with like neighbours, and to about 0.03 electron. In our tests such counts followed large changes of a gradient, but not always those of about 10%.", "At Nb and B, a coarser mesh of k-points may change the gradient by up to a quarter, or by 0.04 × 10²¹ V/m² where it is small.", "At B the asymmetry comes out as 0.00, and 11B's coupling and highest NQR line as 0.038 and 0.019 MHz. Only Vzz is given as a value, and it shows only that the gradient is near zero, since in a metal so small a one may be mostly the k-mesh's noise.", "The remaining notes are on the crystal's structure and ground state.", "Another structure of this formula, one from OQMD in space group P6_3/mmc, lies 54 meV per atom below the crystal."]}, "run_times": {"this_property": ["r²SCAN single point with electric field gradients (4 atoms, 17,150 k-points): 18 s on 16 vCPUs (Intel Xeon).", "r²SCAN single point with electric field gradients (4 atoms, 6,250 k-points): 32 s on 4 vCPUs (Intel Xeon).", "r²SCAN single point (4 atoms, 3,267 k-points): 21 s on 4 vCPUs (Intel Xeon).", "Together these used 8.3 vCPU-minutes."]}}